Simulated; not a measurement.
{"series": "recombinative desorption, as the cover of the other sites changes (reaction: H* + H* → H₂(g); crystal: Si; face: (001)-2×1; at neighbouring atoms of two dimers in one row (Si–H and Sn–H))", "what_changes": "the cover of the other sites", "about": "These values are gathered from the members' own records, and the series may have further members that aren't given here. A pair of members is compared in the methods that have both. The methods disagree on it if two put it in opposite orders, each by more than any stated margin, and it's otherwise too close to tell if one is within that margin. Signs are counted likewise. A percentage is null where the mean size is within the margin. Agreement between methods doesn't show that they're right.", "quantities": [{"quantity": "the barrier from the lowest earlier minimum on the surface to the saddle, in eV", "methods_and_checks": [{"for": ["H"], "about": "Plane-wave PAW DFT on slabs in the DFT code, with no zero-point terms. A learned potential proposed the structures, r²SCAN+rVV10 converged them, and any other method is a single point on those. This sort of step missed our check against measurements. Against 6 measured barriers to the desorption of H₂ from Si, Ge and diamond, and of HCl and HBr from Ge, with zero-point terms added and the lowest of our mechanisms for each, r²SCAN+rVV10 was off by 0.33 eV on average (15% of their mean size), and too high in 4. On the same structures the error was 0.34 eV (15%) in HSE06-D3(BJ), 0.43 eV (19%) in rev-vdW-DF2, 0.49 eV (21%) in RPBE. Of 8 differences over 0.3 eV between those cases, r²SCAN+rVV10 had the right sign in 8, and was off by 0.63 eV (39%) on average. Most of the references rest on desorption peaks with an assumed prefactor, and are uncertain by about 15%. The largest misses, on diamond, are each for one mechanism. RPBE has no dispersion term, so can put a state that dispersion binds, as it does a large adsorbed molecule, far too high. The methods' agreement is therefore also counted without it. A value “on a cluster” is a hybrid's on the slab, corrected to the named method on a cluster that is cut from it, and so isn't independent of that hybrid's."}, {"for": ["none"], "about": "Plane-wave PAW DFT on slabs in the DFT code, with no zero-point terms. A learned potential proposed the structures, r²SCAN+rVV10 converged them, and any other method is a single point on those. This sort of step missed our check against measurements. Against 6 measured barriers to the desorption of H₂ from Si, Ge and diamond, and of HCl and HBr from Ge, with zero-point terms added and the lowest of our mechanisms for each, r²SCAN+rVV10 was off by 0.33 eV on average (15% of their mean size), and too high in 4. On the same structures the error was 0.34 eV (15%) in HSE06-D3(BJ), 0.43 eV (19%) in rev-vdW-DF2, 0.49 eV (21%) in RPBE. Of 8 differences over 0.3 eV between those cases, r²SCAN+rVV10 had the right sign in 8, and was off by 0.63 eV (39%) on average. Most of the references rest on desorption peaks with an assumed prefactor, and are uncertain by about 15%. The largest misses, on diamond, are each for one mechanism. RPBE has no dispersion term, so can put a state that dispersion binds, as it does a large adsorbed molecule, far too high. The methods' agreement is therefore also counted without it."}], "members": [{"member": "H", "r²SCAN+rVV10": 1.64, "HSE06-D3(BJ)": 1.65, "rev-vdW-DF2": 1.34, "RPBE": 1.38, "ωB97M-V on a cluster": 2.08}, {"member": "none", "note": "Its own record lists a doubt.", "r²SCAN+rVV10": 1.54, "HSE06-D3(BJ)": 1.58, "rev-vdW-DF2": 1.15, "RPBE": 1.19}], "agreement": {"margin": 0.03, "all methods but RPBE and ωB97M-V on a cluster": {"on_each_member's_sign": {"agree": 2, "disagree": 0}, "on_each_pair's_order": {"agree": 1, "disagree": 0}}, "all methods": {"on_each_member's_sign": {"agree": 2, "disagree": 0}, "on_each_pair's_order": {"agree": 1, "disagree": 0}}, "HSE06-D3(BJ) against r²SCAN+rVV10": {"on_each_member's_sign": {"agree": 2, "disagree": 0}, "on_each_pair's_order": {"agree": 1, "disagree": 0}, "mean_difference": 0.025, "mean_absolute_difference_as_percent_of_the_mean_size": 1.6, "mean_absolute_difference_in_changes_between_members_as_percent_of_their_mean_size": 30.0}, "rev-vdW-DF2 against r²SCAN+rVV10": {"on_each_member's_sign": {"agree": 2, "disagree": 0}, "on_each_pair's_order": {"agree": 1, "disagree": 0}, "mean_difference": -0.345, "mean_absolute_difference_as_percent_of_the_mean_size": 21.7, "mean_absolute_difference_in_changes_between_members_as_percent_of_their_mean_size": 90.0}, "RPBE against r²SCAN+rVV10": {"on_each_member's_sign": {"agree": 2, "disagree": 0}, "on_each_pair's_order": {"agree": 1, "disagree": 0}, "mean_difference": -0.305, "mean_absolute_difference_as_percent_of_the_mean_size": 19.2, "mean_absolute_difference_in_changes_between_members_as_percent_of_their_mean_size": 90.0}}}, {"quantity": "the largest rise on the whole way from the reactants to the products, any desorption included, in eV", "methods_and_checks": [{"for": ["H"], "about": "Plane-wave PAW DFT on slabs in the DFT code, with no zero-point terms. A learned potential proposed the structures, r²SCAN+rVV10 converged them, and any other method is a single point on those. This sort of step missed our check against measurements. Against 6 measured barriers to the desorption of H₂ from Si, Ge and diamond, and of HCl and HBr from Ge, with zero-point terms added and the lowest of our mechanisms for each, r²SCAN+rVV10 was off by 0.33 eV on average (15% of their mean size), and too high in 4. On the same structures the error was 0.34 eV (15%) in HSE06-D3(BJ), 0.43 eV (19%) in rev-vdW-DF2, 0.49 eV (21%) in RPBE. Of 8 differences over 0.3 eV between those cases, r²SCAN+rVV10 had the right sign in 8, and was off by 0.63 eV (39%) on average. Most of the references rest on desorption peaks with an assumed prefactor, and are uncertain by about 15%. The largest misses, on diamond, are each for one mechanism. RPBE has no dispersion term, so can put a state that dispersion binds, as it does a large adsorbed molecule, far too high. The methods' agreement is therefore also counted without it. A value “on a cluster” is a hybrid's on the slab, corrected to the named method on a cluster that is cut from it, and so isn't independent of that hybrid's."}, {"for": ["none"], "about": "Plane-wave PAW DFT on slabs in the DFT code, with no zero-point terms. A learned potential proposed the structures, r²SCAN+rVV10 converged them, and any other method is a single point on those. This sort of step missed our check against measurements. Against 6 measured barriers to the desorption of H₂ from Si, Ge and diamond, and of HCl and HBr from Ge, with zero-point terms added and the lowest of our mechanisms for each, r²SCAN+rVV10 was off by 0.33 eV on average (15% of their mean size), and too high in 4. On the same structures the error was 0.34 eV (15%) in HSE06-D3(BJ), 0.43 eV (19%) in rev-vdW-DF2, 0.49 eV (21%) in RPBE. Of 8 differences over 0.3 eV between those cases, r²SCAN+rVV10 had the right sign in 8, and was off by 0.63 eV (39%) on average. Most of the references rest on desorption peaks with an assumed prefactor, and are uncertain by about 15%. The largest misses, on diamond, are each for one mechanism. RPBE has no dispersion term, so can put a state that dispersion binds, as it does a large adsorbed molecule, far too high. The methods' agreement is therefore also counted without it."}], "members": [{"member": "H", "r²SCAN+rVV10": 1.69, "HSE06-D3(BJ)": 1.72, "rev-vdW-DF2": 1.35, "RPBE": 1.38, "ωB97M-V on a cluster": 2.08}, {"member": "none", "note": "Its own record lists a doubt.", "r²SCAN+rVV10": 1.54, "HSE06-D3(BJ)": 1.58, "rev-vdW-DF2": 1.15, "RPBE": 1.19}], "agreement": {"margin": 0.03, "all methods but RPBE and ωB97M-V on a cluster": {"on_each_member's_sign": {"agree": 2, "disagree": 0}, "on_each_pair's_order": {"agree": 1, "disagree": 0}}, "all methods": {"on_each_member's_sign": {"agree": 2, "disagree": 0}, "on_each_pair's_order": {"agree": 1, "disagree": 0}}, "HSE06-D3(BJ) against r²SCAN+rVV10": {"on_each_member's_sign": {"agree": 2, "disagree": 0}, "on_each_pair's_order": {"agree": 1, "disagree": 0}, "mean_difference": 0.035, "mean_absolute_difference_as_percent_of_the_mean_size": 2.2, "mean_absolute_difference_in_changes_between_members_as_percent_of_their_mean_size": 6.7}, "rev-vdW-DF2 against r²SCAN+rVV10": {"on_each_member's_sign": {"agree": 2, "disagree": 0}, "on_each_pair's_order": {"agree": 1, "disagree": 0}, "mean_difference": -0.365, "mean_absolute_difference_as_percent_of_the_mean_size": 22.6, "mean_absolute_difference_in_changes_between_members_as_percent_of_their_mean_size": 33.3}, "RPBE against r²SCAN+rVV10": {"on_each_member's_sign": {"agree": 2, "disagree": 0}, "on_each_pair's_order": {"agree": 1, "disagree": 0}, "mean_difference": -0.33, "mean_absolute_difference_as_percent_of_the_mean_size": 20.4, "mean_absolute_difference_in_changes_between_members_as_percent_of_their_mean_size": 26.7}}}, {"quantity": "the reaction energy, in eV", "methods_and_checks": [{"for": ["H"], "about": "Plane-wave PAW DFT on slabs in the DFT code, with no zero-point terms. A learned potential proposed the structures, r²SCAN+rVV10 converged them, and any other method is a single point on those. This sort of step missed our check against measurements. Against 6 measured barriers to the desorption of H₂ from Si, Ge and diamond, and of HCl and HBr from Ge, with zero-point terms added and the lowest of our mechanisms for each, r²SCAN+rVV10 was off by 0.33 eV on average (15% of their mean size), and too high in 4. On the same structures the error was 0.34 eV (15%) in HSE06-D3(BJ), 0.43 eV (19%) in rev-vdW-DF2, 0.49 eV (21%) in RPBE. Of 8 differences over 0.3 eV between those cases, r²SCAN+rVV10 had the right sign in 8, and was off by 0.63 eV (39%) on average. Most of the references rest on desorption peaks with an assumed prefactor, and are uncertain by about 15%. The largest misses, on diamond, are each for one mechanism. RPBE has no dispersion term, so can put a state that dispersion binds, as it does a large adsorbed molecule, far too high. The methods' agreement is therefore also counted without it. A value “on a cluster” is a hybrid's on the slab, corrected to the named method on a cluster that is cut from it, and so isn't independent of that hybrid's."}, {"for": ["none"], "about": "Plane-wave PAW DFT on slabs in the DFT code, with no zero-point terms. A learned potential proposed the structures, r²SCAN+rVV10 converged them, and any other method is a single point on those. This sort of step missed our check against measurements. Against 6 measured barriers to the desorption of H₂ from Si, Ge and diamond, and of HCl and HBr from Ge, with zero-point terms added and the lowest of our mechanisms for each, r²SCAN+rVV10 was off by 0.33 eV on average (15% of their mean size), and too high in 4. On the same structures the error was 0.34 eV (15%) in HSE06-D3(BJ), 0.43 eV (19%) in rev-vdW-DF2, 0.49 eV (21%) in RPBE. Of 8 differences over 0.3 eV between those cases, r²SCAN+rVV10 had the right sign in 8, and was off by 0.63 eV (39%) on average. Most of the references rest on desorption peaks with an assumed prefactor, and are uncertain by about 15%. The largest misses, on diamond, are each for one mechanism. RPBE has no dispersion term, so can put a state that dispersion binds, as it does a large adsorbed molecule, far too high. The methods' agreement is therefore also counted without it."}], "members": [{"member": "H", "r²SCAN+rVV10": 1.69, "HSE06-D3(BJ)": 1.72, "rev-vdW-DF2": 1.35, "RPBE": 1.23, "ωB97M-V on a cluster": 1.89}, {"member": "none", "note": "Its own record lists a doubt.", "r²SCAN+rVV10": 1.09, "HSE06-D3(BJ)": 1.02, "rev-vdW-DF2": 0.59, "RPBE": 0.45}], "agreement": {"margin": 0.03, "all methods but RPBE and ωB97M-V on a cluster": {"on_each_member's_sign": {"agree": 2, "disagree": 0}, "on_each_pair's_order": {"agree": 1, "disagree": 0}}, "all methods": {"on_each_member's_sign": {"agree": 2, "disagree": 0}, "on_each_pair's_order": {"agree": 1, "disagree": 0}}, "HSE06-D3(BJ) against r²SCAN+rVV10": {"on_each_member's_sign": {"agree": 2, "disagree": 0}, "on_each_pair's_order": {"agree": 1, "disagree": 0}, "mean_difference": -0.02, "mean_absolute_difference_as_percent_of_the_mean_size": 3.6, "mean_absolute_difference_in_changes_between_members_as_percent_of_their_mean_size": 16.7}, "rev-vdW-DF2 against r²SCAN+rVV10": {"on_each_member's_sign": {"agree": 2, "disagree": 0}, "on_each_pair's_order": {"agree": 1, "disagree": 0}, "mean_difference": -0.42, "mean_absolute_difference_as_percent_of_the_mean_size": 30.2, "mean_absolute_difference_in_changes_between_members_as_percent_of_their_mean_size": 26.7}, "RPBE against r²SCAN+rVV10": {"on_each_member's_sign": {"agree": 2, "disagree": 0}, "on_each_pair's_order": {"agree": 1, "disagree": 0}, "mean_difference": -0.55, "mean_absolute_difference_as_percent_of_the_mean_size": 39.6, "mean_absolute_difference_in_changes_between_members_as_percent_of_their_mean_size": 30.0}}}]}